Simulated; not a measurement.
{"formula": "BaAg2SiTe3Se", "space_group": "P1", "property": "Seebeck coefficient against doping and temperature", "of": {"carriers": "holes"}, "method": {"name": "Boltzmann equation at a constant relaxation time, on HSE06's bands with spin–orbit coupling, as our own script fitted them to its levels and r²SCAN's", "program": "The DFT code and BoltzTraP2 26.3.1", "known_error": "In our tests on 16 doped crystals with gaps under 1 eV in r²SCAN, it missed 66 measured coefficients by 20 μV/K in the median, and nine in ten by under 70."}, "notes": ["BoltzTraP2 interpolated the bands from 272 k-points that symmetry leaves distinct, and misses further points near the edges by about 1 meV.", "The undoped values hang on the gap, and the coefficient above all on the assumption that electrons and holes have the same relaxation time. At 300 and 600 K they hold only for a perfect crystal, since a real one's defects can outnumber so few carriers. At 300 K the coefficient can be tens of μV/K off, since the sums count no state over 18 kT from the Fermi level.", "Each mass is that of one parabolic band with as many holes and the same conductivity or Seebeck coefficient. Those are of the holes alone, and count the undoped crystal's own among them.", "The values without an axis are for grains of all orientations side by side. In so low a symmetry the axes are the conductivity's principal ones, which are found anew at each doping and temperature.", "While one sign of carrier conducts, the coefficient depends on how the relaxation time changes with energy, and not on its length. The second set of values has scattering in proportion to the density of states, which in doped crystals missed measurements by more, nearly always falling short, and sometimes had the wrong sign.", "The highest power factor is sought among the dopings of 10¹⁷ to 10²¹ per cm³ that give the coefficient the carriers' own sign, and leave the Fermi level within 0.5 eV of the gap.", "Doping only moves the Fermi level in the static crystal's bands, which is crude at 10²¹ per cm³. Phonon drag and polarons are left out, and whether the crystal can be so doped or so heated isn't calculated.", "The remaining notes are on the crystal's structure and ground state.", "The ground state's two gaps alone don't show whether spin–orbit coupling has inverted the bands.", "r²SCAN+rVV10 puts Cu's and Ag's filled d levels too high, so such a compound's gap is typically 0.6 to 1.1 eV too narrow, and can close."], "caution": "Some of these results are doubtful; see the notes after them.", "values": {"net_doping_per_cm3": [1e+18, 1e+19, 1e+20, 1e+21], "seebeck_coefficient_microvolt_per_K": {"300 K": [348, 163, 46, null], "600 K": [431, 244, 89, null], "900 K": [242, 291, 126, null]}, "seebeck_coefficient_with_scattering_by_density_of_states_microvolt_per_K": {"300 K": [302, 123, 23, null], "600 K": [382, 195, 50, null], "900 K": [249, 238, 76, null]}, "seebeck_coefficient_by_axis_microvolt_per_K": {"best conducting": {"300 K": [348, 163, 46, null], "600 K": [432, 244, 89, null], "900 K": [286, 292, 125, null]}, "second": {"300 K": [348, 163, 47, null], "600 K": [432, 245, 90, null], "900 K": [254, 293, 128, null]}, "third": {"300 K": [348, 162, 45, null], "600 K": [425, 243, 87, null], "900 K": [150, 285, 123, null]}}, "conductivity_over_relaxation_time_1e18_per_ohm_m_s": {"300 K": [0.089, 0.88, 7.8, null], "600 K": [0.086, 0.84, 7.6, null], "900 K": [0.15, 0.81, 7.3, null]}, "conductivity_over_relaxation_time_by_axis_1e18_per_ohm_m_s": {"best conducting": {"300 K": [0.12, 1.2, 10, null], "600 K": [0.11, 1.1, 10, null], "900 K": [0.19, 1.1, 9.6, null]}, "second": {"300 K": [0.094, 0.93, 8.3, null], "600 K": [0.091, 0.9, 8.2, null], "900 K": [0.16, 0.86, 7.9, null]}, "third": {"300 K": [0.056, 0.56, 4.9, null], "600 K": [0.055, 0.53, 4.7, null], "900 K": [0.11, 0.51, 4.5, null]}}, "undoped_seebeck_coefficient_microvolt_per_K": {"300 K": 108, "600 K": 58, "900 K": 43}, "undoped_seebeck_coefficient_with_scattering_by_density_of_states_microvolt_per_K": {"300 K": 251, "600 K": 137, "900 K": 102}, "undoped_seebeck_coefficient_by_axis_microvolt_per_K": {"best conducting": {"300 K": 231, "600 K": 131, "900 K": 97}, "second": {"300 K": 117, "600 K": 64, "900 K": 45}, "third": {"300 K": -79, "600 K": -54, "900 K": -40}}, "undoped_conductivity_over_relaxation_time_1e18_per_ohm_m_s": {"300 K": 2.1e-05, "600 K": 0.012, "900 K": 0.12}, "undoped_conductivity_over_relaxation_time_by_axis_1e18_per_ohm_m_s": {"best conducting": {"300 K": 2.4e-05, "600 K": 0.014, "900 K": 0.14}, "second": {"300 K": 2.1e-05, "600 K": 0.012, "900 K": 0.13}, "third": {"300 K": 1.7e-05, "600 K": 0.0094, "900 K": 0.098}}, "undoped_carriers_of_each_sign_per_cm3": {"300 K": 130000000000000.0, "600 K": 7.6e+16, "900 K": 8.5e+17}, "fermi_level_below_the_valence_band_top_eV": {"300 K": [-0.04, 0.04, 0.23, null], "600 K": [-0.13, 0.0, 0.21, null], "900 K": [-0.22, -0.06, 0.19, null]}, "conductivity_mass_in_electron_masses": {"300 K": [0.32, 0.32, 0.36, null], "600 K": [0.33, 0.33, 0.37, null], "900 K": [0.35, 0.35, 0.38, null]}, "seebeck_mass_in_electron_masses": {"300 K": [0.32, 0.32, 0.33, null], "600 K": [0.32, 0.32, 0.34, null], "900 K": [0.33, 0.33, 0.34, null]}, "highest_power_factor_over_relaxation_time_1e10_W_per_m_K2_s": {"300 K": 2.4, "600 K": 6.5, "900 K": 12}, "doping_at_that_power_factor_per_cm3": {"300 K": 1e+19, "600 K": 4e+19, "900 K": 9e+19}, "seebeck_coefficient_at_that_power_factor_microvolt_per_K": {"300 K": 136, "600 K": 134, "900 K": 135}, "gap_of_these_bands_eV": 0.55}, "structure": {"cell": {"a": 6.683, "b": 6.828, "c": 6.852, "alpha": 112.75, "beta": 113.96, "gamma": 100.95}, "sites": [["Ag", "1a", 0, 0, 0], ["Ag", "1a", 0.3298, 0.3334, 0.959], ["Ba", "1a", 0.1504, 0.6768, 0.4561], ["Si", "1a", 0.6837, 0.1622, 0.4627], ["Te", "1a", 0.3242, 0.8071, 0.0724], ["Te", "1a", 0.6249, 0.5151, 0.4632], ["Te", "1a", 0.6971, 0.1958, 0.8477], ["Se", "1a", 0.0277, 0.1531, 0.4764]], "relaxed_in": "r²SCAN+rVV10", "starting_structure": "a calculated one from the Open Quantum Materials Database"}, "ground_state": {"method": "r²SCAN+rVV10", "program": "dft", "energy_above_hull_meV_per_atom": 35, "magnetic_order": "none"}, "notes_on_the_results": {"notes": ["The bands are r²SCAN's, corrected by a fit to HSE06's own levels at 44 k-points. Near the edges the fit misses a point that is left out of it by about 2 meV, on average.", "The bands have a gap of 0.55 eV, against a gap of 0.23 eV in r²SCAN with spin–orbit coupling.", "Within 0.3 eV of their top, the valence bands have maxima at the zone-boundary point k = (0.5, 0.5, −0.5) (one valley). Here k is in the reciprocal axes of the conventional cell. Valleys with a barrier of under 15 meV between them count as one.", "The undoped crystal's own electrons and holes change the coefficient by 10 μV/K or more up to 10¹⁸ per cm³ at 900 K, and the second set's often at heavier doping and lower temperature too. Those values hang on the gap, and on giving electrons and holes the same relaxation time.", "A null Seebeck coefficient at one doping is where the Fermi level would lie over 0.5 eV beyond the gap, which wasn't calculated."]}, "run_times": {"this_property": ["r²SCAN single point (8 atoms, 48 k-points): 17 s on 4 vCPUs (AMD EPYC).", "r²SCAN single point (8 atoms, 180 k-points): 17 s on 16 vCPUs (AMD EPYC).", "r²SCAN single point with band energies (8 atoms, 100 k-points, bands at 260 k-points): 23 s on 16 vCPUs (AMD EPYC).", "r²SCAN single point with band energies (8 atoms, 100 k-points, bands at 7 k-points): 21 s on 4 vCPUs (AMD EPYC).", "r²SCAN+SOC single point with band energies, 4 runs (8 atoms, 96 k-points): from 32 s (bands at 14 k-points) to 65 s (bands at 113 k-points) on 16 vCPUs, summing to 3.5 min.", "Gaussian-process model of a hybrid's correction to the bands, 3 runs: 1 s each on 4 vCPUs (Intel Xeon), summing to 3 s.", "HSE06+SOC single point with band energies, 2 runs (8 atoms, 3×3×3 k-mesh, light settings): 2.7 min (bands at 12 k-points) and 3.5 min (bands at 18 k-points) on 16 vCPUs.", "BoltzTraP2, band interpolation and Boltzmann transport (8 atoms, 6 bands, 272 irreducible k-points): 6 s on 4 vCPUs (Intel Xeon).", "BoltzTraP2, band interpolation and search for valleys (8 atoms, 6 bands, 272 irreducible k-points): 4 s on 4 vCPUs (Intel Xeon).", "Together these used 2.8 vCPU-hours."]}}